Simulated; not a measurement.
{"material": "amorphous Al₀.₈Pr₀.₂O₁.₅ on Si", "family": "amorphous insulators on silicon, germanium and other cubic channels", "design": {"channel": "Si", "host": "Al", "guest": "Pr", "share": 0.2, "nitrogen": 0}, "what": "band alignment of amorphous Al₀.₈Pr₀.₂O₁.₅ and Si(001), as the mean of 10 stacks", "method": "A stack is periodic, with two abrupt interfaces on Si(001), and has no native oxide, interlayer or hydrogen. No fixed charge is added. The insulator has just enough extra anions to take the electrons of the faces' cut bonds. The insulator was melted and quenched between the faces by the learned potential PET-MAD, with every mass set to 25 u, under restraints that keep the channel whole, its back bonds free of anions, the anions apart and the film unpolarised. Then r²SCAN relaxed it for up to about eight steps at one k-point, with the channel's inner planes held, and lined up the two sides by the potentials at their atoms. The insulator's edges are medians over 6 cells of the glass alone, which PET-MAD quenched and r²SCAN relaxed. They are from PBE0 with 1/ε∞ of exact exchange, in one snapshot of PET-MAD's zero-point and 300 K vibrations. The channel's edges are HSE06's at r²SCAN's lattice, with the valence edge raised as spin–orbit coupling raises r²SCAN's. The code is our DFT code, but for the channel's lattice and spin–orbit shift and the glass's ε∞, which are VASP's. VASP is version 6.6.1, in our patched build r9 for the channel, and our patched build r10 for the permittivity. Stacks and cells of the glass are tested by their structures, with limits of our own, and those that fail are left out of the means. A stack fails if no chain of bonds leads through its insulator, if it holds a molecule of N₂, or if it partly crystallised. A cell of the glass fails for either of the last two reasons, and also counts as partly crystallised if neighbouring cations' bond-order vectors q₆ overlap by over 0.5 on average. One with a bond between two anions is also run in r²SCAN on 2×2×2 k-points, and fails unless it has a gap of at least 0.5 eV there. Any that fail several tests are counted under only one. The method's own check against measurements was made without these tests. PET-MAD gives forces in two ways, as the gradient of its energy and by a quicker direct prediction, which needn't agree with it. The glass alone was quenched with the gradient. The stacks, and the glasses in the method's own check against measurements, were quenched with the direct forces. On average, the middles of the stacks' films are 95% as dense as the glass. The optical permittivity is from r²SCAN in VASP.", "check_against_measurements": {"summary": "This method failed its check, against internal photoemission from one group on 12 channels and photoemission from seven groups on silicon. Between channels, a change in the insulator's conduction edge over the channel's valence edge was 0.68 eV off (root mean square), where 0.5 was allowed and predicting no change gives 0.70. A change of insulator was 0.69 eV off for electrons, against 0.64, and 0.87 for holes, against 0.92. Without silica, both were about twice as far off as predicting no change. Against internal photoemission, the conduction edges of insulators other than silica lay 0.5 eV too low on silicon, on average, and 0.5 eV too high on germanium. Barriers for holes were 0.7 eV too high on average, and Al₂O₃'s and HfO₂'s on silicon 0.9 to 2.3 eV too high. Nine of the alloy channels weren't compared, SiGe among them. The channel's gap, which the barrier for electrons subtracts, is unchecked, as are the density, the permittivity and the bonds.", "properties": {}}, "known_limit": "Where our DFT code holds a lanthanide's 4f shell in the core, it uses pslibrary's PAW files with an added f projector. That projector was set by agreement with VASP, so a repeat in VASP isn't wholly independent.", "caveats": ["The potential feels no long-range field, and it sets where the ions near the interface end up, and so the interface's dipole. Melting eight pairs again in r²SCAN moved their mean barriers by up to 0.7 eV, and the standard errors leave that out.", "A stack has a gap if r²SCAN gives it over 0.3 eV at its one k-point. The others are averaged in, and the mean is unsound if they are the majority.", "The learned potential treated Pr as La. DFT has Pr with its 4f shell in the core, so the edges leave out any 4f levels.", "By our own rule, a cell is partly crystallised if its cations' strongest Bragg peak is over half a perfect crystal's. Glassy ones have 0.15 to 0.4 of it, and some lie between.", "The hybrid's gaps of these glasses can miss those of real films by about 2 eV either way. Silica's is 9.9 eV against a measured 8.9 (Afanas'ev and Stesmans, 2000)."], "why_null": "On silicon, melts by this potential put the conduction edges of Al₂O₃, AlN and ZrO₂ 0.9 to 1.7 eV below those from internal photoemission, so such melts' barriers are left null where the cations are mostly Al or mostly Zr.", "against_photoemission": "This very pair wasn't compared. In the check's Al₂O₃ on Si, the insulator's conduction edge over the channel's valence edge is 1.37 eV below the median of 4 series of measurements (whose values span 0.6 eV), and the barrier for holes is 1.87 eV above the median of 6 series of measurements (whose values span 1.0 eV). This design may miss by another amount.", "percent_of_stacks_with_a_gap": 100.0, "channel_gap_ev": 1.117, "values": {"electron_barrier_ev": null, "hole_barrier_ev": null, "insulator_gap_ev": 6.775, "density_g_cm3": 3.734, "optical_permittivity": 2.915}, "standard_errors_of_sampling": {"electron_barrier_ev": null, "hole_barrier_ev": null, "insulator_gap_ev": 0.099, "density_g_cm3": 0.051, "optical_permittivity": 0.031}, "standard_deviation_between_stacks_ev": 0.473, "with_the_glass_edges_from": {"r2scan": {"electron_barrier_ev": null, "hole_barrier_ev": null}, "hse06": {"electron_barrier_ev": null, "hole_barrier_ev": null}, "dielectric_dependent_pbe0_at_rest": {"electron_barrier_ev": null, "hole_barrier_ev": null}}, "tests_of_the_structures": {"stacks": {"calculated": 10, "passed": 10}, "cells_of_the_glass": {"calculated": 6, "passed": 6}}, "definitions": "The barrier for holes is the channel's valence edge less the insulator's, and that for electrons is the insulator's conduction edge less the channel's. By our own rule, the glass's valence edge passes over one filled level for every 20 anions, which in oxides usually puts it 0.2 to 0.7 eV under the highest, and with nitrogen can put it further. Its conduction edge passes over up to as many empty levels that are spread over fewer than ten atoms.", "run_times": ["r²SCAN and HSE06 on the channel's crystal in our DFT code (8 atoms): 26 s on 16 vCPUs (Intel Xeon).", "melt and quench of the insulator on the channel with PET-MAD, 10 runs (229 atoms): 848 to 2,642 s each on 16 vCPUs (AMD EPYC).", "r²SCAN relaxation of the stack in our DFT code, 10 runs (229 atoms): 116 to 246 s each on 16 vCPUs (AMD EPYC, Intel Xeon).", "melt, quench and vibrations of the glass with PET-MAD, on its energy's gradient, 6 runs (115 atoms): 2,402 to 2,588 s each on 4 vCPUs (Intel Xeon).", "r²SCAN relaxation of the glass in our DFT code, 6 runs (115 atoms): 101 to 586 s each on 16 vCPUs (AMD EPYC, Intel Xeon).", "levels of the glass in our DFT code, once with HSE06 and twice with dielectric-dependent PBE0, 6 runs (115 atoms): 175 to 391 s each on 16 vCPUs (AMD EPYC, Intel Xeon)."]}